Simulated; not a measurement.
{"formula": "La4Se7S", "space_group": "P1", "property": "Seebeck coefficient against doping and temperature", "of": {"carriers": "electrons"}, "method": {"name": "Boltzmann equation at a constant relaxation time, on r²SCAN's bands with spin–orbit coupling and without rVV10", "program": "The DFT code and BoltzTraP2 26.3.1", "known_error": "In our tests on 18 doped crystals with gaps under 1 eV in r²SCAN, it missed 76 measured coefficients by 24 μV/K in the median, and nine in ten by under 100. Our checks add no k-points between the lines that a note describes, so a value can occasionally be off by several times what they show, above all where many bands cross near an edge, as in a supercell."}, "notes": ["Each mass is that of one parabolic band with as many electrons and the same conductivity or Seebeck coefficient. Those are of the electrons alone, and count the undoped crystal's own among them.", "The values without an axis are for grains of all orientations side by side. In so low a symmetry the axes are the conductivity's principal ones, which are found anew at each doping and temperature.", "While one sign of carrier conducts, the coefficient depends on how the relaxation time changes with energy, and not on its length. The second set of values has scattering in proportion to the density of states, which in doped crystals missed measurements by more, nearly always falling short, and sometimes had the wrong sign.", "The highest power factor is sought among the dopings of 10¹⁷ to 10²¹ per cm³ that give the coefficient the carriers' own sign, and leave the Fermi level within 0.5 eV of the gap.", "Doping only moves the Fermi level in the static crystal's bands, which is crude at 10²¹ per cm³. Phonon drag and polarons are left out, and whether the crystal can be so doped or so heated isn't calculated."], "caution": "Some of these results are doubtful; see the notes after them.", "values": {"net_doping_per_cm3": [1e+18, 1e+19, 1e+20, 1e+21], "seebeck_coefficient_microvolt_per_K": {"300 K": [-382, -194, -59, null], "600 K": [73, -241, -110, null], "900 K": [146, -8, -145, null]}, "seebeck_coefficient_with_scattering_by_density_of_states_microvolt_per_K": {"300 K": [-338, -154, -36, null], "600 K": [-226, -223, -74, null], "900 K": [-107, -166, -103, null]}, "seebeck_coefficient_by_axis_microvolt_per_K": {"best conducting": {"300 K": [-380, -193, -60, null], "600 K": [212, -214, -111, null], "900 K": [240, 98, -143, null]}, "second": {"300 K": [-384, -195, -59, null], "600 K": [23, -248, -111, null], "900 K": [119, -35, -146, null]}, "third": {"300 K": [-383, -194, -59, null], "600 K": [-391, -275, -108, null], "900 K": [-317, -288, -145, null]}}, "conductivity_over_relaxation_time_1e18_per_ohm_m_s": {"300 K": [0.067, 0.67, 6.3, null], "600 K": [0.27, 0.68, 6.2, null], "900 K": [1.4, 1.4, 6.0, null]}, "conductivity_over_relaxation_time_by_axis_1e18_per_ohm_m_s": {"best conducting": {"300 K": [0.079, 0.78, 7.3, null], "600 K": [0.43, 0.82, 7.2, null], "900 K": [2.4, 2.1, 7.0, null]}, "second": {"300 K": [0.076, 0.76, 7.2, null], "600 K": [0.28, 0.78, 7.1, null], "900 K": [1.5, 1.6, 7.0, null]}, "third": {"300 K": [0.046, 0.46, 4.3, null], "600 K": [0.099, 0.46, 4.2, null], "900 K": [0.41, 0.64, 4.0, null]}}, "undoped_seebeck_coefficient_microvolt_per_K": {"300 K": 291, "600 K": 198, "900 K": 162}, "undoped_seebeck_coefficient_with_scattering_by_density_of_states_microvolt_per_K": {"300 K": -355, "600 K": -167, "900 K": -96}, "undoped_seebeck_coefficient_by_axis_microvolt_per_K": {"best conducting": {"300 K": 504, "600 K": 316, "900 K": 252}, "second": {"300 K": 113, "600 K": 153, "900 K": 137}, "third": {"300 K": null, "600 K": -406, "900 K": -320}}, "undoped_conductivity_over_relaxation_time_1e18_per_ohm_m_s": {"300 K": 0.0035, "600 K": 0.28, "900 K": 1.5}, "undoped_conductivity_over_relaxation_time_by_axis_1e18_per_ohm_m_s": {"best conducting": {"300 K": 0.0065, "600 K": 0.49, "900 K": 2.5}, "second": {"300 K": 0.0029, "600 K": 0.28, "900 K": 1.5}, "third": {"300 K": 0.00092, "600 K": 0.074, "900 K": 0.38}}, "undoped_carriers_of_each_sign_per_cm3": {"300 K": 1.9e+16, "600 K": 1.6e+18, "900 K": 8.8e+18}, "fermi_level_above_the_conduction_band_bottom_eV": {"300 K": [-0.05, 0.02, 0.18, null], "600 K": [-0.11, -0.03, 0.16, null], "900 K": [-0.1, -0.06, 0.14, null]}, "conductivity_mass_in_electron_masses": {"300 K": [0.42, 0.42, 0.45, null], "600 K": [0.43, 0.44, 0.46, null], "900 K": [0.45, 0.45, 0.47, null]}, "seebeck_mass_in_electron_masses": {"300 K": [0.42, 0.42, 0.43, null], "600 K": [0.43, 0.43, 0.44, null], "900 K": [0.43, null, 0.44, null]}, "highest_power_factor_over_relaxation_time_1e10_W_per_m_K2_s": {"300 K": 2.7, "600 K": 7.6, "900 K": 13}, "doping_at_that_power_factor_per_cm3": {"300 K": 2e+19, "600 K": 7e+19, "900 K": 2e+20}, "seebeck_coefficient_at_that_power_factor_microvolt_per_K": {"300 K": -131, "600 K": -131, "900 K": -121}, "gap_of_these_bands_eV": 0.35}, "structure": {"cell": {"a": 4.236, "b": 8.482, "c": 8.53, "alpha": 89.85, "beta": 89.99, "gamma": 89.98}, "sites": [["La", "1a", 0, 0, 0], ["La", "1a", 0.0504, 0.5001, 0.9901], ["La", "1a", 0.4929, 0.2509, 0.5527], ["La", "1a", 0.5628, 0.7401, 0.5527], ["Se", "1a", 0.0188, 0.9987, 0.6403], ["Se", "1a", 0.1042, 0.7542, 0.2766], ["Se", "1a", 0.459, 0.9887, 0.2742], ["Se", "1a", 0.5191, 0.2483, 0.9088], ["Se", "1a", 0.5349, 0.7473, 0.9086], ["Se", "1a", 0.5988, 0.49, 0.2709], ["Se", "1a", 0.9531, 0.2584, 0.277], ["S", "1a", 0.0377, 0.499, 0.6393]], "relaxed_in": "r²SCAN+rVV10", "starting_structure": "a calculated one from the Materials Project"}, "ground_state": {"method": "r²SCAN+rVV10", "program": "dft", "energy_above_hull_meV_per_atom": 4, "magnetic_order": "none"}, "notes_on_the_results": {"notes": ["The undoped crystal's own electrons and holes change the coefficient by 10 μV/K or more up to 10¹⁹ per cm³ at 600 K and up to 10¹⁹ at 900 K, and the second set's often at heavier doping and lower temperature too. Those values, of which some even have their sign reversed, hang on the gap, and on giving electrons and holes the same relaxation time. r²SCAN usually makes a gap too narrow.", "The bands have a gap of 0.35 eV, against a gap of 0.36 eV without spin–orbit coupling. r²SCAN puts empty f bands too low and filled ones too high, so these results would be unreliable if the narrow f bands of La lay near a band edge, which this calculation doesn't tell.", "Within 0.3 eV of their bottom, the conduction bands have minima at Γ (one valley).", "The sums count the calculated bands' states within 1.2 eV of the band edges, with BoltzTraP2's limit on the Fermi function's argument (fd._FD_XMAX) set to 60. For the second set, our script finds the mean squared velocity at each energy in bins of 0.005 meV, on up to eight randomly shifted k-meshes.", "BoltzTraP2 interpolated the bands from 1,234 k-points that symmetry leaves distinct, and misses further points near the edges by about 3 meV. The crystal's lattice planes lie up to 8.5 Å apart, so each k-point near a band edge was put on a line of 12 across the zone, at right angles to those planes. As a check, the sums were repeated with lines of half as many, and with a Fourier series that is smoother from one line to the next, each time with other random shifts. That changes the given tables of Seebeck coefficients and conductivities by 5% or less, with a coefficient's size taken as at least 86 μV/K and at most 500. Any that it changes by over 5%, or doesn't give, is null, as is an axis's coefficient wherever its conductivity is. So is any mass or power factor that rests on one, or itself changes by over 10%, or whose best doping isn't settled. A Seebeck mass is also null where the coefficient is under 10 μV/K in size.", "The undoped values hang on the gap, and the coefficient above all on the assumption that electrons and holes have the same relaxation time. At 300, 600 and 900 K the two sets disagree even in its sign, so the bands alone don't settle it. At 300 K they hold only for a perfect crystal, since a real one's defects can outnumber so few carriers.", "A Seebeck coefficient is also null where the Fermi level would lie over 0.5 eV beyond the gap, which wasn't calculated.", "The remaining notes are on the crystal's structure and ground state.", "In r²SCAN+rVV10, a gap as narrow as this crystal's is often half the real one, or less."]}, "run_times": {"this_property": ["r²SCAN single point (12 atoms, 32 k-points): 3 s on one H100 GPU.", "r²SCAN single point (12 atoms, 126 k-points): 38 s on 4 vCPUs (Intel Xeon Gold 6455B).", "r²SCAN single point with band energies, 2 runs (12 atoms, 72 k-points): 3 s (bands at 8 k-points) and 4 s (bands at 249 k-points) on one H100 GPU.", "r²SCAN single point with band energies, 2 runs (12 atoms, 72 k-points): 70 s (bands at 15 k-points) and 71 s (bands at 32 k-points) on 4 vCPUs (Intel Xeon).", "r²SCAN+SOC single point with band energies, 6 runs (12 atoms, 63 k-points): from 40 s (bands at 14 k-points) to 2.5 min (bands at 152 k-points) on 16 vCPUs (AMD EPYC), summing to 10 min.", "r²SCAN+SOC single point with band energies, 3 runs (12 atoms, 63 k-points): from 4.3 min (bands at 212 k-points) to 6.4 min (bands at 211 k-points) on 16 vCPUs (Intel Xeon), summing to 15 min.", "BoltzTraP2, band interpolation and Boltzmann transport, 3 runs (12 atoms, 12 bands): from 46 s to 96 s (both of those: 1,234 irreducible k-points) on 4 vCPUs (Intel Xeon), summing to 3.5 min.", "BoltzTraP2, band interpolation and search for valleys (12 atoms, 12 bands, 606 irreducible k-points): 25 s on 4 vCPUs (AMD EPYC).", "Together these used 7.3 vCPU-hours and 10 s of an H100."]}}